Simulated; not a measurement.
{"formula": "CsLi2CeBr6", "space_group": "R-3", "property": "relaxed structure and formation energy", "method": {"name": "r²SCAN+U (U = 1 eV on Ce)", "program": "dft", "known_error": "On oxides and halides of Ce and uranium in our tests, it missed measured formation enthalpies by 0.04 eV per atom on average."}, "notes": ["A learned potential took the relaxation's first steps, and DFT finished it. No distortion of lower symmetry was looked for, except any that an order of spins or orbitals brings, so the crystal may be unstable against one.", "The hull is built from a list of measured and predicted phases of these elements, in the same method. Most of those were relaxed by a learned potential and then loosely by DFT, which in a few left the potential's cell as it was.", "The energies of the metals with a U, and of O₂, F₂ and Cl₂, each have a shift that is fitted to measured formation enthalpies.", "The formation energy is relative to bcc Cs, bcc Li, Ce's fitted energy and solid Br₂.", "Our list of phases has no other structure of this formula, so none was compared.", "The electrons with a U may settle in several states, and this is the lowest that a search found in this cell. The moment on Ce is the spin alone, without the orbital moment, which opposes the spin and is usually larger.", "In our tests on UO₂, CeO₂ and CeF₃, the gap in r²SCAN+U was about 1 to 3 eV too narrow (against the measured gaps in Chen and Kaltsoyannis, J. Phys. Chem. C 126, 11426, 2022; Lukens et al., Chemical Science, 2023; and Itoh et al., Journal of Luminescence, 2009).", "r²SCAN+U can choose the wrong magnetic order, or give one to a crystal that really has none."], "caution": "Some of these results are doubtful; see the notes after them.", "values": {"formation_energy_eV_per_atom": -1.999, "energy_above_hull_meV_per_atom": 32, "band_gap_eV": 2.15, "gap_is_direct": true, "least_direct_gap_eV": 2.15, "density_g_per_cm3": 3.33, "volume_Å3_per_atom": 38.19, "magnetic_order": "ferromagnetic", "kind_of_order_is_decided_in_this_method": false, "net_moment_μB_per_formula_unit": 1.0, "dimensions_of_bonding": 3, "is_polar": false, "nearest_neighbours_Å": {"Li–Br": 2.75, "Ce–Br": 2.92, "Cs–Br": 3.65}, "neighbours": {"Cs": "6 Br at 3.65 Å", "Li": "6 Br (3 at 2.75 and 3 at 2.85 Å) [LiBr₆ octahedron, angles 86 to 94°]", "Ce": "6 Br at 2.92 Å [CeBr₆ octahedron, angles 86 to 94°]", "Br": "2 Li at 2.75 and 2.85 Å, 1 Ce at 2.92 Å and 1 Cs at 3.65 Å"}, "lowest_mixture_of_other_formulas": [{"formula": "LiBr", "space_group": "P6_3mc", "share_of_atoms": 0.333, "formation_energy_eV_per_atom": -1.743, "structure_is_from": "the Materials Project"}, {"formula": "CsCe2Br7", "space_group": "Pnma", "share_of_atoms": 0.333, "formation_energy_eV_per_atom": -2.243}, {"formula": "Cs2LiCeBr6", "space_group": "Fm-3m", "share_of_atoms": 0.333, "formation_energy_eV_per_atom": -2.107, "structure_is_from": "the Materials Project"}], "energy_above_that_mixture_meV_per_atom": 32}, "structure": {"cell": {"a": 7.099, "c": 26.252}, "sites": [["Cs", "3a", 0, 0, 0], ["Li", "6c", 0, 0, 0.1697], ["Ce", "3b", 0, 0, 0.5], ["Br", "18f", 0.0014, 0.3474, 0.4403]], "relaxed_in": "r²SCAN+U (U = 1 eV on Ce)", "before_relaxation": {"source": "a calculated one from the Alexandria database", "space_group": "R-3", "cell": {"a": 7.149, "c": 26.282}, "sites": [["Cs", "3a", 0, 0, 0], ["Li", "6c", 0, 0, 0.1701], ["Ce", "3b", 0, 0, 0.5], ["Br", "18f", 0.0021, 0.346, 0.4403]]}}, "notes_on_the_results": {"notes": ["Through its 6 Br, Li shares edges with 3 Li and 3 Ce. Through its 6 Br, Ce shares edges with 6 Li. That count leaves out Cs.", "The LiBr in the mixture lies 7 meV per atom below its usual form, which is in space group Fm-3m (COD 9008664).", "The magnetic order is undecided, since the lowest states are too close to rank with confidence. The spins lie 7.1 Å or more apart and hardly couple, so they would be paramagnetic at all but the lowest temperatures.", "Occupations of the f shells' natural orbitals, out of 1 for each spin, with U = 1 eV on Ce: Ce, majority 1.00, 0.04, 0.03 × 2, 0.01 × 3 and minority 0.03, 0.02 × 2, 0.01 × 3, 0.00.", "The band gap is direct, at the zone-boundary point k = (0.5, 0, 0.5). Both edges of the gap belong to the majority spin. Here k is in the reciprocal axes of the conventional cell."]}, "run_times": {"relaxation_and_ground_state": ["The learned potential PET-MAD, first guess at the structure, which DFT may not use (10 atoms): 7 s on 4 vCPUs (AMD EPYC).", "r²SCAN+U single point, 8 runs: from 17 s (10 atoms, 16 k-points, spin-polarised, light settings) to 2.1 min (10 atoms, 25 k-points, spin-polarised) on 4 vCPUs (Intel Xeon), summing to 5.6 min.", "r²SCAN+U single point, 2 runs (20 atoms, 16 k-points, spin-polarised, light settings): 23 to 41 s each on 16 vCPUs (Intel Xeon).", "r²SCAN+U search for the lowest filling of the orbitals, 2 runs (10 atoms, 2×2×2 k-mesh, spin-polarised, light settings): 18 s to 2.9 min each on 4 vCPUs (Intel Xeon).", "r²SCAN+U relaxation, 3 runs (spin-polarised): from 56 s (10 atoms, 128 k-points, 2 steps) to 1.9 min (20 atoms, 64 k-points, 2 steps) on 16 vCPUs (Intel Xeon), summing to 3.8 min.", "r²SCAN+U single point with band energies, 2 runs (10 atoms, 128 k-points, spin-polarised): 24 s (bands at 38 k-points) and 29 s (bands at 50 k-points) on 16 vCPUs (Intel Xeon).", "Together these used 2.1 vCPU-hours."]}}